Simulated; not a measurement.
{"reaction": "[Cu(SO₄)(H₂O)₂]⁻ + SO₄²⁻ ⇌ [Cu(SO₄)₂]³⁻ + 2 H₂O", "what": "Binding of SO₄²⁻, to give Cu(I) with 2 × sulfate, at a net charge of −3", "ligand": {"name": "sulfate", "as_a_neutral_molecule": "H₂SO₄", "SMILES_without_its_movable_protons,_and_with_its_donors_numbered": "[O-:1]S([O-:2])(=[O:3])=[O:4]"}, "about": "An equilibrium in water at 25 °C and infinite dilution, of the sort that decides what wet etches, cleans and polishes dissolve and keep in solution. A complex here has one central atom, and is given in its lowest form found, with whatever number of bound waters that has. Ions and ligands are crossed to fill series, so many of these species would really precipitate, polymerise or react further, or form too slowly to be seen, and none of that is considered.", "series": ["Binding of SO₄²⁻, to give M(I) with 2 × sulfate, at a net charge of −3", "Binding of L, with a charge of −2, to give Cu(I) with 2 × L, at a net charge of −3", "Binding of SO₄²⁻, to give Cu(I) with n × sulfate, at a net charge of +1 − 2n"], "method": {"solvent": "There are two models of the water, both inside a continuum. The fuller one gives each solute 12 explicit outer waters, beyond any that are bound to its centre. The other has no outer waters. The continuum has no hydrogen bonds, and hydrates small or highly charged ions too weakly, so without outer waters a reaction that neutralises charge is often too favourable by many powers of ten.", "structures": "The learned potential OrbMol-v2, with a cheap continuum and corrections from DFT, searched the number of bound waters, the donors, the protons' places, the shape and the conformation. The lowest forms were then relaxed in B3LYP-D4 by PySCF, in C-PCM water with SMD's radii, with def2-SVP on H to F, def2-TZVP on heavier atoms (less the main groups' f functions), and diffuse functions on N, chalcogens and halogens. They were ranked by their free energy in ωB97M-V, the main method, less 8 kJ/mol for each bound water, which is our estimate of its gain from outer waters. The lowest was given outer waters, as were any close second and any likely form with one or two more bound waters, which may last only among outer ones. The lowest of those was then taken, by that method and the potential's vibrations, or by DFT's own where those were in doubt. It's used in every method. The model with no outer waters uses the form from which that cluster was begun, which needn't be its own lowest. Except under its clusters, a species is described below as it is with no outer waters.", "outer_waters": "The learned potential searched about 250 arrangements of the outer waters on that form, and B3LYP-D4 relaxed the whole of the likeliest cluster in which the solute keeps its protons and ligands. Its vibrations are from one-sided differences of DFT's forces, less the potential's estimate of their anharmonic error. A solute X has the chemical potential of X(H₂O)₁₂, less that of (H₂O)₁₂ at a twelfth of the liquid's concentration. One minimum so stands for the liquid's many arrangements. Bound waters may come off as it relaxes, which leaves more than 12 outer ones, and those further ones are subtracted at water's own chemical potential. The solute's conformation isn't searched again among the waters, so it may keep an inner hydrogen bond that they would really open. A free ligand, or an ion with only water's ligands, usually has the mean of two or three independent searches. Any CCSD(T) value with outer waters is ωB97M-V's, plus what CCSD(T) changes in the reaction without them, in which each proton is for this counted as H₃O⁺ less H₂O. There is none if a species has another form among the waters.", "free_energies": "All methods share the terms for nuclear motion: a rigid rotor with B3LYP-D4's unscaled harmonic vibrations, from differences of its forces, with Grimme's free-rotor entropy for modes under about 100 cm⁻¹. Small imaginary wavenumbers, which waters' nearly free turns often give, count as real. The terms include the spin's multiplicity and the symmetry number, which for a complex and its clusters is that of its donors on the nearest ideal polyhedron, halved if it's chiral and its ligand isn't. A linear complex has the whole molecule's, if that is larger. Other forms, conformers and orbital degeneracy aren't counted. Solutes are at 1 mol/L, and water is the pure liquid.", "energies": "Final energies are single points by PySCF, in the def2-TZVPD basis with density fitting, in SMD's continuum of water at 25 °C, with SMD18's radii for Br and I and at least 2 Å for each metal. Elements past Kr have def2's scalar-relativistic core potentials, and there is no other relativity, no spin–orbit coupling and no counterpoise correction. The second continuum is C-PCM, with 1.2 times the van der Waals radii (1.32 Å for H, and at least 2.4 Å for metals) and no surface tensions. The values in a vacuum are on the same structures. There most ions with two or more negative charges don't bind their last electrons, which only the basis holds in.", "water": "With outer waters, a water molecule's chemical potential is the step from (H₂O)₁₂ to (H₂O)₁₃, by the means of about 16 searches of each. Without them, it's that of one molecule in the continuum, at 55.34 mol/L.", "properties": "Charges, spins and Wiberg's bond orders are of ωB97M-V's orbitals in SMD, in intrinsic atomic orbitals that are built on the free atoms' Hartree–Fock orbitals. The frontier levels are that calculation's too, where the lowest empty one is often a diffuse state, and the dipole is about the centre of mass.", "tests": "Of 464 species that were searched again with twice the starts, 13 came out over 14 kJ/mol lower with outer waters, which is 2.5 powers of ten in a constant, and 13 as much higher. The largest fall was 25 kJ/mol. Of 925 searches of outer waters on ions that had several, 1 ended over 25 kJ/mol above their middle one, or the lower of two. Such a stray is left out, but wouldn't be noticed in a complex with a ligand, which nearly always has only one. In 189 reactions with no outer waters, ωB97M-V/def2-QZVPPD was 2.9 kJ/mol from the main method on average (4.2% of their free energies' mean size). In 189 reactions with no outer waters, ωB97M-V by Psi4 was 0.9 kJ/mol from the main method on average (1.3% of their free energies' mean size).", "runs": "The runs below include those on rival forms, whose warnings needn't apply to the forms that are used."}, "results": [{"model": "with 12 outer waters", "equation": "[Cu(SO₄)(H₂O)₂]⁻ + SO₄²⁻ ⇌ [Cu(SO₄)₂]³⁻ + 2 H₂O", "known_error": "Against 553 binding constants that were measured, or follow from measured constants, ωB97M-V's values with 12 outer waters were 2.5 powers of ten off on average (50% of their mean size), with a mean error of +1.8. The other methods' average misses were: PBE0-D3(BJ) 3.3, r²SCAN-D4 2.9, CCSD(T) 2.5 (on 131). Between like-charged cases that differ only in the ion or the ligand, the 2741 changes were off by 67% of their measured mean size, and 92% of the 1754 of a power of ten or more had the right sign. Within one oxidation state, the 2708 changes were off by 67% of their measured mean size, and 92% of the 1736 of a power of ten or more had the right sign. The check of ωB97M-V, whose marks were 2 powers of ten, 50% and 85%, was missed. For the 270 with a ligand that we class, like this one, as binding by one donor, the mean error was +0.3, with a standard deviation of 1.9. For the 3 with this case's charges, the mean error was +1.6. For the 5 with this ion, the mean error was −1.1, with a standard deviation of 1.3. For the 24 with this ligand, the mean error was +0.9, with a standard deviation of 1.7.", "scatter": "Independent searches of one solute's outer waters scatter by about 6 kJ/mol, which here is a standard deviation of about 1.5 in the value.", "log₁₀ K of binding": {"ωB97M-V": -3.0, "PBE0-D3(BJ)": -2.0, "r²SCAN-D4": -3.3}, "agreement": "The 3 methods agree in sign, and span 1.3, or 43% of ωB97M-V's value. They share the structures and the model of the water, whose errors aren't in that spread."}, {"model": "with no outer waters", "equation": "[Cu(SO₄)(H₂O)₃]⁻ + SO₄²⁻ ⇌ [Cu(SO₄)₂]³⁻ + 3 H₂O", "known_error": "Against 553 binding constants that were measured, or follow from measured constants, ωB97M-V's values with no outer waters were 9.3 powers of ten off on average (185% of their mean size), with a mean error of +9.3. The other methods' average misses were: PBE0-D3(BJ) 10.0, r²SCAN-D4 10.1, LC-ωPBE-D3(BJ) 10.4, CCSD(T) 9.1 (on 188). Between like-charged cases that differ only in the ion or the ligand, the 2741 changes were off by 121% of their measured mean size, and 93% of the 1754 of a power of ten or more had the right sign. Within one oxidation state, the 2708 changes were off by 120% of their measured mean size, and 93% of the 1736 of a power of ten or more had the right sign. The check of ωB97M-V, whose marks were 2 powers of ten, 50% and 85%, was missed. For the 270 with a ligand that we class, like this one, as binding by one donor, the mean error was +6.9, with a standard deviation of 5.1. For the 3 with this case's charges, the mean error was +9.1. For the 5 with this ion, the mean error was +1.9, with a standard deviation of 2.8. For the 24 with this ligand, the mean error was +8.6, with a standard deviation of 3.5.", "log₁₀ K of binding": {"ωB97M-V": 4.8, "PBE0-D3(BJ)": 5.0, "r²SCAN-D4": 5.0, "LC-ωPBE-D3(BJ)": 6.2}, "agreement": "The 4 methods agree in sign, and span 1.4, or 29% of ωB97M-V's value. They share the structures and the model of the water, whose errors aren't in that spread.", "in_another_continuum": {"ωB97M-V in C-PCM": 4.8}}], "free_energy's_parts_kJ_per_mol": {"ωB97M-V energy in a vacuum": 350.4, "ωB97M-V SMD solvation": -333.1, "B3LYP-D4 nuclear motion, with spin and symmetry": -44.5, "total with no outer waters": -27.2, "ωB97M-V change to the model with outer waters": 44.5, "total with 12 outer waters": 17.3}, "species": [{"species": "[Cu(SO₄)(H₂O)₃]⁻", "spin": "singlet", "coordination_number": 4, "shape": "irregular, and nearest to tetrahedral", "opposite_each_other": ["H₂O and sulfuryl O of SO₄"], "bonds_to_the_centre": [{"donor": "sulfuryl O of SO₄", "B3LYP-D4_lengths_Å": [1.998], "ωB97M-V_bond_orders": [0.18]}, {"donor": "H₂O", "B3LYP-D4_lengths_Å": [2.026, 2.345, 2.385], "ωB97M-V_bond_orders": [0.15, 0.06, 0.06]}], "ωB97M-V_charges_e": {"Cu": 0.73, "SO₄": -1.72, "H₂O, on average": -0.0}, "most_positive_proton": {"on": "O", "ωB97M-V_charge_e": 0.436, "B3LYP-D4_bond_length_Å": 0.971}, "ωB97M-V_levels_eV": {"highest filled": -8.14, "lowest empty": 0.601}, "ωB97M-V_dipole_D": 19.3, "ωB97M-V_SMD_solvation_energy_kJ_per_mol": -391.8, "B3LYP-D4_zero_point_energy_kJ_per_mol": 234.4, "symmetry_number": 3, "searched": {"relaxations by the learned potential": 660, "constitutions ranked by DFT": 35, "forms that DFT began to relax": 13}, "other_forms": [{"form": "[Cu(SO₄)(H₂O)₂]⁻", "spin": "singlet", "shape": "T-shaped", "donors": {"sulfuryl O of SO₄": 1, "H₂O": 2}, "free_energy_above_it_with_no_outer_waters_kJ_per_mol": {"ωB97M-V": -4.2, "PBE0-D3(BJ)": -4.3, "r²SCAN-D4": -1.9, "LC-ωPBE-D3(BJ)": -7.7}}, {"form": "[Cu(SO₄)(H₂O)]⁻", "spin": "singlet", "shape": "linear", "donors": {"sulfuryl O of SO₄": 1, "H₂O": 1}, "free_energy_above_it_with_no_outer_waters_kJ_per_mol": {"ωB97M-V": -5.6, "PBE0-D3(BJ)": -5.2, "r²SCAN-D4": 1.0, "LC-ωPBE-D3(BJ)": -11.9}}], "its_clusters_with_outer_waters": [{"its_form_in_this_cluster": {"form": "[Cu(SO₄)(H₂O)₂]⁻", "spin": "singlet", "shape": "T-shaped", "donors": {"sulfuryl O of SO₄": 1, "H₂O": 2}}, "hydrogen_bonds_given_to_the_outer_waters": 3, "hydrogen_bonds_taken_from_them": 8, "ωB97M-V_charge_on_them_e": -0.18, "B3LYP-D4_bonds_to_the_centre_Å": {"sulfuryl O of SO₄": [1.944], "H₂O": [1.94, 2.346]}, "ωB97M-V_chemical_potential_less_that_with_no_outer_waters_kJ_per_mol": -15.8}]}, {"species": "SO₄²⁻", "spin": "singlet", "ωB97M-V_most_negative_donor's_charge_e": -1.14, "ωB97M-V_levels_eV": {"highest filled": -9.054, "lowest empty": 1.174}, "ωB97M-V_dipole_D": 0.01, "ωB97M-V_SMD_solvation_energy_kJ_per_mol": -984.4, "B3LYP-D4_zero_point_energy_kJ_per_mol": 39.5, "symmetry_number": 12, "searched": {"relaxations by the learned potential": 176, "constitutions ranked by DFT": 1, "forms that DFT began to relax": 1}, "its_clusters_with_outer_waters": [{"hydrogen_bonds_given_to_the_outer_waters": 0, "hydrogen_bonds_taken_from_them": 10, "ωB97M-V_charge_on_them_e": -0.57, "ωB97M-V_chemical_potential_less_that_with_no_outer_waters_kJ_per_mol": -30.4}, {"hydrogen_bonds_given_to_the_outer_waters": 0, "hydrogen_bonds_taken_from_them": 9, "ωB97M-V_charge_on_them_e": -0.55, "ωB97M-V_chemical_potential_less_that_with_no_outer_waters_kJ_per_mol": -24.2}, {"hydrogen_bonds_given_to_the_outer_waters": 0, "hydrogen_bonds_taken_from_them": 10, "ωB97M-V_charge_on_them_e": -0.57, "ωB97M-V_chemical_potential_less_that_with_no_outer_waters_kJ_per_mol": -30.1}]}, {"species": "[Cu(SO₄)₂]³⁻", "spin": "singlet", "coordination_number": 2, "shape": "linear", "bonds_to_the_centre": [{"donor": "sulfuryl O of SO₄", "B3LYP-D4_lengths_Å": [1.875, 1.875], "ωB97M-V_bond_orders": [0.24, 0.24]}], "ωB97M-V_charges_e": {"Cu": 0.69, "SO₄, on average": -1.84}, "ωB97M-V_levels_eV": {"highest filled": -8.654, "lowest empty": 0.848}, "ωB97M-V_dipole_D": 6.65, "ωB97M-V_SMD_solvation_energy_kJ_per_mol": -1616.9, "B3LYP-D4_zero_point_energy_kJ_per_mol": 87.3, "symmetry_number": 2, "searched": {"relaxations by the learned potential": 924, "constitutions ranked by DFT": 27, "forms that DFT began to relax": 15}, "B3LYP-D4_harmonic_wavenumbers_cm⁻¹": "24 34 40 55 88 133 138 241 332 415 420 465 481 568 569 581 586 625 647 890 899 994 999 1089 1089 1098 1099", "B3LYP-D4_atoms_Å": "Cu 0.000 0.000 0.000; O 0.683 -1.325 2.961; S 1.299 -0.010 2.687; O 1.463 0.138 1.165; O 0.437 1.090 3.169; O 2.657 0.081 3.257; O -1.394 -0.081 -1.252; S -2.536 -1.103 -1.121; O -3.234 -0.858 0.158; O -3.428 -0.872 -2.274; O -1.950 -2.460 -1.155", "forms_compared_with_outer_waters": {"about": "Each is from its own search, and as DFT left it. Their free energies are by ωB97M-V and the learned potential's vibrations, and are unsure by about 10 kJ/mol. ", "forms": [{"form": "[Cu(SO₄)₂]³⁻", "spin": "singlet", "shape": "linear", "donors": {"sulfuryl O of SO₄": 2}, "free_energy_kJ_per_mol": 0}, {"form": "[Cu(SO₄)₂(H₂O)]³⁻", "spin": "singlet", "shape": "trigonal planar", "donors": {"sulfuryl O of SO₄": 2, "H₂O": 1}, "free_energy_kJ_per_mol": 12}]}, "its_clusters_with_outer_waters": [{"hydrogen_bonds_given_to_the_outer_waters": 0, "hydrogen_bonds_taken_from_them": 13, "ωB97M-V_charge_on_them_e": -0.7, "B3LYP-D4_bonds_to_the_centre_Å": {"sulfuryl O of SO₄": [1.883, 1.902]}, "ωB97M-V_chemical_potential_less_that_with_no_outer_waters_kJ_per_mol": -26.6}], "the_first_cluster's_B3LYP-D4_atoms_Å": "Cu 0.000 0.000 0.000; O 0.123 -2.259 2.547; S 0.396 -0.833 2.847; O 0.983 -0.182 1.596; O -0.861 -0.138 3.193; O 1.399 -0.700 3.911; O -1.079 0.209 -1.552; S -2.319 -0.666 -1.635; O -3.176 -0.374 -0.464; O -3.019 -0.335 -2.891; O -1.894 -2.082 -1.629; O -3.276 -1.466 3.860; H -2.426 -1.079 3.568; H -3.543 -2.088 3.151; O 3.749 -2.209 3.467; H 2.981 -1.662 3.739; H 3.321 -2.991 3.051; O 3.743 -0.642 1.090; H 2.790 -0.437 1.181; H 3.917 -1.197 1.880; O -3.519 -4.038 -2.869; H -4.308 -3.461 -2.951; H -2.871 -3.438 -2.446; O -2.170 1.971 -4.206; H -2.492 1.161 -3.754; H -2.847 2.166 -4.870; O 2.146 -4.093 2.151; H 1.391 -3.471 2.278; H 1.901 -4.888 2.649; O -5.512 -1.761 -0.036; H -5.156 -2.434 0.584; H -4.731 -1.179 -0.177; O -5.470 -1.969 -2.852; H -4.739 -1.330 -2.972; H -5.605 -1.988 -1.877; O -2.547 1.403 1.571; H -1.916 0.915 2.142; H -2.816 0.746 0.893; O -1.622 -3.440 0.751; H -1.011 -2.946 1.341; H -1.667 -2.923 -0.084; O -4.076 -3.285 1.830; H -4.318 -4.161 2.165; H -3.174 -3.396 1.418; O -1.500 2.961 -0.516; H -1.825 2.517 0.300; H -1.369 2.214 -1.126"}], "run_times": ["a search by a learned potential (OrbMol-v2, with a cheap continuum), with single points by B3LYP-D4 in C-PCM water in PySCF, 2 runs (12 to 17 atoms): 100 to 137 s each on 16 vCPUs (AMD EPYC).", "relaxation of the likeliest forms by B3LYP-D4 in C-PCM water, in PySCF, 5 runs (9 to 17 atoms): 47 to 1,432 s each on 8 vCPUs (AMD EPYC).", "a search by a learned potential (OrbMol-v2, with a cheap continuum), with single points and forces by B3LYP-D4 in C-PCM water in PySCF, 4 runs (12 to 17 atoms): 110 to 408 s each on 16 vCPUs (AMD EPYC, Intel Xeon).", "a search by a learned potential (OrbMol-v2, with a cheap continuum), with single points by B3LYP-D4 in C-PCM water in PySCF, 2 runs (3 to 5 atoms): 18 to 42 s each on 8 vCPUs (AMD EPYC).", "relaxation of the likeliest forms by B3LYP-D4 in C-PCM water, in PySCF, 2 runs (3 to 5 atoms): 17 to 28 s each on 4 vCPUs (AMD EPYC).", "vibrations by B3LYP-D4 in C-PCM water, in PySCF, 3 runs (3 to 9 atoms): 5 to 175 s each on 4 vCPUs (AMD EPYC, Intel Xeon).", "def2-TZVPD single points in PySCF, in four functionals in SMD water, and in ωB97M-V also in C-PCM and a vacuum, 10 runs (3 to 15 atoms): 11 to 637 s each on 4 vCPUs (AMD EPYC).", "vibrations by B3LYP-D4 in C-PCM water, in PySCF, 3 runs (11 to 15 atoms): 102 to 221 s each on 16 vCPUs (AMD EPYC).", "a search of outer waters by a learned potential (OrbMol-v2, with a cheap continuum), 7 runs (41 to 53 atoms): 529 to 1,157 s each on 32 vCPUs (AMD EPYC, Intel Xeon).", "relaxation with outer waters by B3LYP-D4 in C-PCM water, in PySCF, 6 runs (41 to 51 atoms): 546 to 1,309 s each on 16 vCPUs (AMD EPYC, Intel Xeon).", "def2-TZVPD single points in PySCF, in three functionals in SMD water, 5 runs (41 to 51 atoms): 486 to 1,399 s each on 16 vCPUs (AMD EPYC, Intel Xeon).", "vibrations with outer waters by B3LYP-D4 in C-PCM water, in PySCF, 7 runs (41 to 51 atoms): 1,433 to 2,487 s each on 32 vCPUs (AMD EPYC).", "a search for forms with more bound waters by a learned potential (OrbMol-v2, with a cheap continuum), with single points by B3LYP-D4 in C-PCM water in PySCF (17 atoms): 88 s on 8 vCPUs (AMD EPYC).", "def2-TZVPD single points in PySCF, in three functionals in SMD water, 2 runs (47 to 53 atoms): 583 to 865 s each on 32 vCPUs (AMD EPYC).", "relaxation with outer waters by B3LYP-D4 in C-PCM water, in PySCF (53 atoms): 1,345 s on 32 vCPUs (AMD EPYC)."]}